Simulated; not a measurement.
{"formula": "RbW3Cl9", "space_group": "P-3", "property": "Bader charges", "method": {"name": "r²SCAN+U (U = 3 eV on W), with Bader's analysis of the density", "program": "our DFT code", "known_error": "In our tests on over 100 crystals, our DFT code's and VASP's mean charges of an element differed by 0.01 e in the median, and by about 0.3 e at most, in perchlorates, where our DFT code's match a calculation with all the electrons."}, "notes": ["Sites are numbered by element in the order of the structure's list, and are given only where an element's atoms differ by 0.05 e or more.", "A Bader charge is not an oxidation state: in a salt it's usually smaller, and in an alloy it also counts how the atoms share the space.", "Our own script averages the atoms' charges, and gives any maximum of the density on a bond between two like atoms of a non-metal or metalloid to those atoms.", "The values leave out spin–orbit coupling.", "The remaining notes are on the crystal's structure and ground state.", "The gap in r²SCAN+U may be too narrow, but a U on Mo or W can also open a gap in a crystal that is really a metal.", "The magnetic orders were compared without spin–orbit coupling, which is strong on W, and can change which is lowest.", "r²SCAN+U can choose the wrong magnetic order, or give one to a crystal that really has none."], "caution": "The crystal's structure or ground state is in some doubt; see the notes after the results.", "structure": {"cell": {"a": 9.477, "c": 8.735}, "sites": [["Rb", "2d", "1/3", "2/3", 0.0684], ["W", "6g", 0.0237, 0.2021, 0.6465], ["Cl", "6g", 0.0257, 0.2209, 0.1788], ["Cl", "6g", 0.0458, 0.4206, 0.807], ["Cl", "6g", 0.1685, 0.7524, 0.5004]], "relaxed_in": "r²SCAN+U (U = 3 eV on W)", "starting_structure": "a measured one from the Crystallography Open Database"}, "values": {"mean_charges_e": {"Rb": 0.9, "W": 1.48, "Cl": -0.59}, "charges_of_unlike_sites_e": {"Cl1": -0.58, "Cl2": -0.64, "Cl3": -0.57}, "mean_basin_volumes_Å3": {"Rb": 30.6, "W": 14.9, "Cl": 29.1}}, "ground_state": {"method": "r²SCAN+U", "program": "our DFT code", "energy_above_hull_meV_per_atom": 142, "magnetic_order": "ferrimagnetic"}, "notes_on_the_results": {"notes": ["The remaining notes are on the crystal's structure and ground state.", "Its volume ends 8% larger than in the measured structure from which it began, which is beyond the usual error.", "The lowest calculated mixture of competing phases rests on the fitted energy of W, with which that metal's compounds are usually off by 0.1 eV for each of its atoms, and seldom by over 0.3. Alloys and other metal-rich compounds of W are left out in r²SCAN+U, and one of them might lower the mixture.", "Its opposed W moments are equal, as in an antiferromagnet, and it counts as ferrimagnetic only because the cell that was calculated lacks the symmetry that relates their sites in the structure that is given.", "In its magnetic order, a distortion shifts atoms by up to 0.10 Å, which is averaged out in the structure that is given.", "A U works against bonds between atoms of Mo or W, and favours moments in their place: in our tests with r²SCAN, it removed the pairs of MoO₂'s measured structure, and took the real La₂Mo₂O₇ from 9 to 67 meV per atom above the hull. Here such atoms have moments and lie near enough to bond, so those moments, the structure and any gap may be false, and the crystal may seem more stable than it is."]}, "run_times": {"this_property": ["Our DFT code, r²SCAN+U single point with Bader charges (26 atoms, 64 k-points, spin-polarised): 2.6 min on 16 vCPUs (AMD EPYC)."]}}